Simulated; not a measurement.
{"formula": "C8H6N6NiZn", "space_group": "C2/c", "property": "Bader charges", "method": {"name": "r²SCAN+rVV10, with Bader's analysis of the density", "program": "our DFT code", "known_error": "In our tests on over 100 crystals, our DFT code's and VASP's mean charges of an element differed by 0.01 e in the median, and by about 0.3 e at most, in perchlorates, where our DFT code's match a calculation with all the electrons."}, "notes": ["Sites are numbered by element in the order of the structure's list, and are given only where an element's atoms differ by 0.05 e or more.", "A Bader charge is not an oxidation state: in a salt it's usually smaller, and in an alloy it also counts how the atoms share the space.", "Our own script averages the atoms' charges, and gives any maximum of the density on a bond between two like atoms of a non-metal or metalloid to those atoms.", "The remaining notes are on the crystal's structure and ground state.", "The gap in r²SCAN+rVV10 is typically 20 to 30% too narrow, by our tests."], "caution": "The crystal's structure or ground state is in some doubt; see the notes after the results.", "values": {"mean_charges_e": {"Zn": 1.39, "Ni": 0.83, "C": 0.71, "N": -1.43, "H": 0.11}, "charges_of_unlike_sites_e": {"C1": 0.07, "C2": 0.95, "C3": 0.91, "C4": 0.91, "N1": -1.48, "N2": -1.47, "N3": -1.33}, "mean_basin_volumes_Å3": {"Zn": 10.7, "Ni": 11.1, "C": 10.7, "N": 21.0, "H": 6.9}}, "structure": {"cell": {"a": 12.521, "b": 7.524, "c": 12.266, "beta": 100.28}, "sites": [["Zn", "4e", 0, 0.143, 0.25], ["Ni", "4c", 0.25, 0.25, 0], ["C", "8f", 0.1248, 0.2916, 0.6108], ["C", "8f", 0.1319, 0.3609, 0.5026], ["C", "8f", 0.1544, 0.111, 0.9078], ["C", "8f", 0.159, 0.2453, 0.1006], ["N", "8f", 0.0946, 0.019, 0.8508], ["N", "8f", 0.0992, 0.2417, 0.1626], ["N", "8f", 0.138, 0.419, 0.4166], ["H", "8f", 0.0533, 0.3463, 0.6384], ["H", "8f", 0.1975, 0.3284, 0.6696], ["H", "8f", 0.1191, 0.147, 0.6073]], "relaxed_in": "r²SCAN+rVV10", "starting_structure": "a measured one from the Crystallography Open Database"}, "ground_state": {"method": "r²SCAN+rVV10", "program": "our DFT code", "energy_above_hull_meV_per_atom": 272, "magnetic_order": "none"}, "notes_on_the_results": {"notes": ["The basins leave out 3% of the cell, where the density is under 0.001 electrons per bohr³.", "The remaining notes are on the crystal's structure and ground state.", "Its volume ends 7% smaller than in the measured structure from which it began."]}, "run_times": {"this_property": ["Our DFT code, r²SCAN+rVV10 single point with Bader charges (44 atoms, 75 k-points): 36 s on 16 vCPUs (AMD EPYC)."]}}